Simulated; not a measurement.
{"formula": "KMgMoCl6", "space_group": "P-31c", "property": "band gap", "method": {"name": "HSE06, without phonons or spin–orbit coupling", "program": "dft", "known_error": "In our one test on a magnet of a 4d or 5d metal HSE06's gap was about 2 eV wider than the measured one, and in 44 magnetic insulators of 3d metals it missed by 0.7 eV on average."}, "notes": ["The least direct gap is taken within one spin.", "HSE06's band edges were sought on its k-mesh, at points where the ground state's bands lie at or near their edges, and where its own levels pointed to a narrower gap. So a place that symmetry doesn't fix is usually taken from those bands, and is only rough.", "Excitations within a partly filled d shell can absorb light far below this gap.", "An atomic sphere holds only a third to three quarters of a 4d or 5d ion's spin.", "Coordinates of k are in the reciprocal axes of the conventional cell.", "The remaining notes are on the crystal's structure and ground state.", "r²SCAN+U+rVV10 can choose the wrong magnetic order, or give one to a crystal that really has none."], "caution": "The crystal's structure or ground state is in some doubt; see the notes after the results.", "values": {"band_gap_eV": 3.75, "gap_type": "between opposite spins", "valence_top_at": "M", "conduction_bottom_at": "near k = (0.67, −0.33, 0.33)", "least_direct_gap_eV": 4.14, "least_direct_gap_at": "M", "sizes_of_the_largest_moments_within_atomic_spheres_μB": {"Mo": 2.12}}, "structure": {"cell": {"a": 6.42, "c": 13.605}, "sites": [["K", "2b", 0, 0, 0], ["Mg", "2c", "1/3", "2/3", 0.25], ["Mo", "2d", "2/3", "1/3", 0.25], ["Cl", "12i", 0.0028, 0.3657, 0.6464]], "relaxed_in": "r²SCAN+U+rVV10 (U = 2.7 eV on Mo)", "starting_structure": "a calculated one from the Alexandria database"}, "ground_state": {"method": "r²SCAN+U+rVV10", "program": "dft", "energy_above_hull_meV_per_atom": 3, "band_gap_eV": 3.92, "magnetic_order": "ferromagnetic", "kind_of_order_is_decided_in_this_method": false}, "notes_on_the_results": {"notes": ["The valence top is in the majority spin, and the conduction bottom in the other.", "The remaining notes are on the crystal's structure and ground state.", "The magnetic order is undecided, since the lowest states are too close to rank with confidence.", "The gap in r²SCAN+U+rVV10 may be too narrow, but a U on Mo or W can also open a gap in a crystal that is really a metal."]}, "run_times": {"this_property": ["HSE06 single point with band energies (18 atoms, 12 k-points, bands at 3 k-points, spin-polarised): 58 s on 16 vCPUs (Intel Xeon).", "PBEsol+U single point (18 atoms, 12 k-points, spin-polarised): 12 s on 4 vCPUs (Intel Xeon).", "HSE06 single point (18 atoms, 12 k-points, spin-polarised): 28 s on 16 vCPUs (Intel Xeon).", "Together these used 24 vCPU-minutes."]}}